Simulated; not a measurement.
{"formula": "Rb3SrCe2O6", "space_group": "C2/m", "property": "relaxed structure and formation energy", "method": {"name": "r²SCAN+U (U = 1 eV on Ce)", "program": "dft", "known_error": "On oxides and halides of Ce and uranium in our tests, it missed measured formation enthalpies by 0.04 eV per atom on average."}, "notes": ["A learned potential took the relaxation's first steps, and DFT finished it. No distortion of lower symmetry was looked for, except any that an order of spins or orbitals brings, so the crystal may be unstable against one.", "The hull is built from a list of measured and predicted phases of these elements, in the same method. Most of those were relaxed by a learned potential and then loosely by DFT, which in a few left the potential's cell as it was.", "The energies of the metals with a U, and of O₂, F₂ and Cl₂, each have a shift that is fitted to measured formation enthalpies.", "The states at the Fermi level are averaged over about 0.1 eV.", "A label such as Rb1 counts that element's sites, in the structure's order.", "The formation energy is relative to bcc Rb, fcc Sr (ferromagnetic in r²SCAN, unlike the real metal; the moments lower that metal by about 8 meV per Sr atom), Ce's fitted energy and O₂'s fitted energy.", "Our list of phases has no other structure of this formula, so none was compared.", "The electrons with a U may settle in several states, and this is the lowest that a search found in this cell. The moment on Ce is the spin alone, without the orbital moment, which opposes the spin and is usually larger.", "r²SCAN+U can choose the wrong magnetic order, or give one to a crystal that really has none."], "caution": "Some of these results are doubtful; see the notes after them.", "structure": {"cell": {"a": 6.324, "b": 10.948, "c": 6.854, "beta": 107.91}, "sites": [["Rb", "2a", 0, 0, 0], ["Rb", "4g", 0, 0.3369, 0], ["Sr", "2d", 0, 0.5, 0.5], ["Ce", "4h", 0, 0.1668, 0.5], ["O", "4i", 0.2032, 0, 0.6807], ["O", "8j", 0.2395, 0.3212, 0.6822]], "relaxed_in": "r²SCAN+U (U = 1 eV on Ce)", "before_relaxation": {"source": "a guess, made by putting other elements into another crystal's structure, and relaxing or resizing it with learned potentials", "space_group": "C2/m", "cell": {"a": 6.328, "b": 10.955, "c": 6.852, "beta": 107.95}, "sites": [["Rb", "2a", 0, 0, 0], ["Rb", "4g", 0, 0.3366, 0], ["Sr", "2d", 0, 0.5, 0.5], ["Ce", "4h", 0, 0.1668, 0.5], ["O", "4i", 0.2033, 0, 0.6804], ["O", "8j", 0.2395, 0.3209, 0.6825]]}}, "values": {"formation_energy_eV_per_atom": -2.822, "energy_above_hull_meV_per_atom": 0, "band_gap_eV": 0.0, "states_at_fermi_level_per_eV_per_atom": 0.73, "unenhanced_sommerfeld_coefficient_mJ_per_K2_per_mol_of_atoms": 1.72, "density_g_per_cm3": 5.3, "volume_Å3_per_atom": 18.81, "magnetic_order": "ferromagnetic", "kind_of_order_is_decided_in_this_method": false, "net_moment_μB_per_formula_unit": 1.0, "dimensions_of_bonding": 3, "is_polar": false, "nearest_neighbours_Å": {"Ce–O": 2.35, "Sr–O": 2.55, "Rb–O": 2.86}, "neighbours": {"Rb1": "6 O (2 at 2.86 and 4 at 3.01 Å) [RbO₆ octahedron, angles 74 to 106°]", "Rb2": "6 O (2 at 2.87, 2 at 3.00 and 2 at 3.02 Å) [RbO₆ octahedron, angles 74 to 107°]", "Sr": "6 O at 2.55 Å [SrO₆ octahedron, angles 80 to 100°]", "Ce": "6 O (4 at 2.35 and 2 at 2.36 Å) [CeO₆ octahedron, angles 78 to 97°]", "O1": "2 Ce at 2.35 Å, 1 Sr at 2.55 Å and 3 Rb (1 at 2.86 and 2 at 3.00 Å)", "O2": "2 Ce at 2.35 and 2.36 Å, 1 Sr at 2.55 Å and 3 Rb (1 at 2.87, 1 at 3.01 and 1 at 3.02 Å)"}, "shortest_distances_of_other_pairs_Å": {"Rb–Rb": 3.57, "Sr–Ce": 3.65, "Ce–Ce": 3.65, "Rb–Sr": 3.86, "Rb–Ce": 3.88}, "lowest_mixture_of_other_formulas": [{"formula": "Rb2SrCeO4", "space_group": "P2/m", "share_of_atoms": 0.667, "formation_energy_eV_per_atom": -2.736, "structure_is_from": "Alexandria"}, {"formula": "RbCeO2", "space_group": "R-3m", "share_of_atoms": 0.333, "formation_energy_eV_per_atom": -2.936, "structure_is_by_analogy": true}], "energy_above_that_mixture_meV_per_atom": -19}, "notes_on_the_results": {"notes": ["Through its 6 O, Sr shares edges with 6 Ce. Through its 6 O, Ce shares edges with 3 Sr and 3 Ce. That count leaves out Rb.", "The relaxed crystal is itself among the listed phases, one built by analogy with a form of K₃SrCe₂O₆.", "The magnetic order is undecided, since the lowest states are too close to rank with confidence.", "Occupations of the f shells' natural orbitals, out of 1 for each spin, with U = 1 eV on Ce: Ce, majority 0.50, 0.09, 0.06 × 2, 0.03, 0.02 × 2 and minority 0.07, 0.05 × 2, 0.02 × 3, 0.00.", "Any gap is under 0.05 eV. Its Fermi level lies less than 0.1 eV above a gap of about 2.4 eV, with 1 electron between them for every 12 atoms, and less than 0.1 eV below a gap of about 1.0 eV, with 1 hole between them for every 12 atoms.", "The crystal comes out as a metal with its U, which suits insulators: a U favours moments, and an order of charges or orbitals that would open a gap can be missed."]}, "run_times": {"relaxation_and_ground_state": ["The learned potential PET-MAD, first guess at the structure, which DFT may not use (12 atoms): 11 s on 4 vCPUs (AMD EPYC).", "r²SCAN+U single point, 5 runs (12 atoms): from 22 s (3×3×3 k-mesh, spin-polarised, light settings) to 64 s (36 k-points, spin-polarised) on 4 vCPUs (Intel Xeon), summing to 3.0 min.", "r²SCAN+U single point, 21 runs (spin-polarised): from 15 s (12 atoms, 160 k-points, light settings) to 4.9 min (48 atoms, 40 k-points, light settings) on 16 vCPUs, summing to 26 min.", "r²SCAN+U search for the lowest filling of the orbitals, 2 runs (12 atoms, 18 k-points, spin-polarised, light settings): 16 to 20 s each on 4 vCPUs (Intel Xeon).", "r²SCAN+U relaxation (12 atoms, 180 k-points, spin-polarised, 5 steps): 97 s on 16 vCPUs (AMD EPYC).", "r²SCAN+U single point with band energies, 2 runs (12 atoms, 8×8×8 k-mesh, spin-polarised): 86 s (bands at 52 k-points) and 3.4 min (bands at 309 k-points) on 16 vCPUs (Intel Xeon).", "Together these used 8.9 vCPU-hours."]}}